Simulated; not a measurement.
{"material": "amorphous Si₂₁S₅₈Se₂₁", "nominal_atomic_percent": {"S": 58.0, "Se": 21.0, "Si": 21.0}, "how_its_cells_were_made": "A learned potential (a NEP) cooled 6 melts of about 100 atoms (starting temperature 1200 K) at 0.7 K/ps, under 0.3 GPa, and another, PET-MAD, annealed them. VASP, in r²SCAN+rVV10 without spin, then relaxed each glass's atoms and volume at 0 K. The melts were cooled under a load, which was chosen to bring six trial glasses near their measured densities. So fast a quench leaves more disorder than a real glass has, and the composition may really crystallise or unmix.", "cell": "Number 6 of 6. One cell's values scatter about the glass's.", "atoms_in_the_cell": {"S": 58, "Se": 21, "Si": 21}, "structure": {"method": "A learned potential's quench, last relaxed in r²SCAN+rVV10 by our DFT code.", "cubic_cell_side_angstrom": 14.153, "positions_angstrom": {"S": [[4.64, 3.98, 0.1], [0.86, 11.57, 14.14], [13.76, 1.65, 7.81], [3.77, 7.39, 13.38], [7.84, 6.22, 8.67], [1.82, 11.87, 8.47], [4.19, 12.44, 6.18], [1.19, 4.63, 13.41], [11.95, 3.98, 0.22], [5.53, 0.18, 10.59], [11.68, 7.11, 1.06], [12.94, 11.66, 9.94], [11.0, 12.43, 12.42], [3.18, 8.66, 9.11], [4.5, 1.88, 5.78], [10.3, 11.46, 7.69], [7.19, 12.0, 8.7], [10.81, 6.27, 11.89], [0.1, 5.06, 2.49], [10.93, 4.94, 3.66], [4.11, 0.86, 11.92], [7.98, 4.42, 13.71], [10.23, 0.65, 6.2], [1.9, 3.8, 5.96], [9.14, 3.58, 10.43], [0.93, 0.88, 0.62], [3.55, 13.48, 1.72], [13.62, 0.67, 11.33], [9.69, 4.38, 6.77], [7.25, 8.84, 2.34], [0.06, 6.31, 12.9], [1.56, 3.74, 11.64], [10.92, 0.44, 9.57], [3.72, 10.17, 1.47], [6.87, 1.32, 0.67], [3.67, 12.71, 8.15], [0.65, 11.4, 3.21], [1.06, 8.33, 1.46], [5.33, 10.76, 5.93], [3.17, 2.18, 8.99], [5.83, 10.42, 12.84], [4.63, 4.89, 7.86], [7.06, 9.77, 11.33], [10.23, 9.41, 10.52], [6.23, 10.36, 9.53], [13.09, 12.72, 6.54], [12.41, 3.74, 9.83], [10.63, 7.85, 6.85], [7.43, 0.67, 11.29], [6.48, 12.23, 13.56], [7.15, 2.51, 8.14], [10.38, 12.21, 4.23], [3.11, 2.75, 2.71], [13.16, 7.82, 9.51], [2.68, 5.21, 10.62], [5.72, 3.74, 11.11], [8.3, 11.26, 7.14], [12.81, 9.25, 12.49]], "Se": [[13.15, 10.48, 6.17], [10.03, 1.35, 2.55], [7.21, 0.1, 4.2], [4.21, 6.61, 2.47], [1.29, 0.47, 4.4], [12.31, 6.67, 7.78], [8.19, 11.87, 0.77], [13.99, 6.29, 4.33], [7.03, 3.76, 3.03], [1.93, 7.78, 7.44], [7.52, 7.23, 5.41], [2.02, 10.25, 10.0], [1.06, 10.3, 5.14], [2.97, 13.09, 12.23], [14.03, 3.85, 8.23], [4.14, 9.35, 4.71], [7.2, 11.05, 2.72], [3.75, 7.45, 6.04], [7.23, 6.46, 0.07], [12.52, 4.73, 5.26], [8.82, 7.86, 3.47]], "Si": [[9.02, 6.44, 6.91], [11.7, 10.7, 11.38], [1.59, 10.38, 1.62], [12.17, 5.91, 13.5], [4.97, 6.05, 0.38], [11.0, 12.82, 6.19], [2.12, 13.31, 0.15], [2.68, 2.23, 4.72], [12.12, 13.38, 10.86], [3.57, 3.19, 7.16], [12.67, 1.64, 9.66], [7.76, 1.63, 2.61], [4.13, 3.94, 9.71], [8.48, 4.17, 8.49], [12.18, 5.25, 1.96], [2.19, 0.87, 2.34], [9.5, 0.0, 4.29], [6.59, 3.42, 0.81], [7.28, 2.53, 10.26], [11.74, 8.02, 11.09], [3.17, 8.13, 1.14]]}}, "density": {"method": "The volume that VASP's r²SCAN+rVV10 gave after the learned potential's quench.", "known_error": "It was about 4% under the measured density in 32 chalcogenide glasses and films.", "g_per_cm3": 2.41}, "thermal_conductivity": {"method": "Calculated by the harmonic theory of Allen and Feldman, in r²SCAN+rVV10 without spin, by our plane-wave PAW DFT code. That relaxed the cell's atoms again at its volume, to 0.003 eV/Å, and found its force constants by perturbation theory, at 300 eV and Γ. They were interpolated to 4×4×4 wavevectors, with the long-ranged forces of the Born charges. A mode's diffusivity sums its couplings to the others by the heat flux, and we gave that sum's delta function a Gaussian's standard deviation of 0.66 meV, which is four spacings of the lower half of the modes. The modes have Bose–Einstein statistics, and the structure is frozen at every temperature. Anharmonicity, the long free paths of sound waves, any electrons' heat and a film's interfaces are left out.", "known_error": "It usually reads low, and it failed its check on changes. For about 35 chalcogenide glasses and films at room temperature, it gave a median of about 0.75 of the measured value, and 0.6 to 1.15 for eight in ten. Most bulk selenides read about 0.7, as did Ge₂Sb₂Te₅, the best-measured film, while one laboratory's films and two Te-rich glasses mostly read high. It followed the changes among bulk Ge–Ga–Se glasses, but among like tellurides it did worse than assuming none. Other temperatures are unchecked, and many such glasses soften or crystallise below 600 K.", "cautions": ["Some of these results are doubtful; see the notes after them."], "at_300_k_w_per_m_k": 0.159, "along_x_y_and_z_at_300_k_w_per_m_k": [0.127, 0.161, 0.188], "by_temperature_w_per_m_k": {"100 K": 0.128, "150 K": 0.142, "200 K": 0.15, "250 K": 0.155, "300 K": 0.159, "400 K": 0.163, "500 K": 0.165, "600 K": 0.166}, "notes_on_the_results": {"cautions": ["In this cell, halving or doubling the Gaussian changes the value at 300 K by 11%."]}}, "dielectric_response": {"method": "Perturbation theory in r²SCAN+rVV10 by our DFT code, on one shifted k-point, with the ions' part from the harmonic modes at Γ. One soft mode can dominate that part in a cell.", "known_error": "These weren't checked against measurements, and defect levels in a quenched cell's gap can inflate them. In 99 chalcogenide cells the electronic constant was a median 6% above that of a method in VASP, and the static one 9%.", "electronic_dielectric_constant": 4.27, "static_dielectric_constant": 5.24, "mean_born_charges_e": {"S": -0.81, "Se": -0.12, "Si": 2.36}}, "run_times": ["r²SCAN+rVV10 relaxation, perturbation theory with a field and Allen–Feldman sums in our DFT code (100 atoms): 460 s on 16 vCPUs (AMD EPYC)."]}